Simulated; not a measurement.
{"formula": "C4H8N2O3", "space_group": "P2_1", "property": "relaxed structure and formation energy", "method": {"name": "r²SCAN+rVV10", "program": "dft", "known_error": "On molecular and organic crystals with hydrogen in our tests, none with a Hubbard U, it put 14 formation energies 0.1 eV per atom below their measured enthalpies, and made volumes 5% too small, on average. Its competing phases and elements may have used any of our builds. Put on one zero, their energies agreed within 0.13 meV per atom in nine of ten, but about one magnetic run in fifty ended in another state."}, "notes": ["The hull is built from a list of measured and predicted phases of these elements, in the same method. Most of those were relaxed by a learned potential and then loosely by DFT, which in a few left the potential's cell as it was.", "The formation energy leaves out zero-point energy, which matters with so much hydrogen, and in our tests those of compounds rich in N–H bonds lay 0.06 to 0.19 eV per atom below their measured enthalpies.", "The cohesive energy is relative to free atoms, and not to free molecules.", "An organic compound can lie far above the hull and still keep, since its bonds change only over high barriers.", "The groups are judged by their atoms' distances, and leave out bonds to metals.", "A label such as C1 counts that element's sites, in the structure's order.", "The formation energy is relative to graphite, H₂ molecules, O₂ molecules and N₂ molecules.", "Our list of phases has no other structure of this formula, so none was compared.", "In a crystal of molecules, the gap in r²SCAN+rVV10 was typically 35 to 45% narrower than by G₀W₀ in our tests."], "structure": {"cell": {"a": 5.038, "b": 6.543, "c": 8.015, "beta": 92.13}, "sites": [["C", "2a", 0.065, 0, 0.4807], ["C", "2a", 0.1741, 0.0417, 0.3079], ["C", "2a", 0.2577, 0.8409, 0.2268], ["C", "2a", 0.3246, 0.8736, 0.0464], ["H", "2a", 0.0178, 0.1145, 0.2312], ["H", "2a", 0.0689, 0.4051, 0.0192], ["H", "2a", 0.0903, 0.7353, 0.2332], ["H", "2a", 0.1518, 0.9458, 0.818], ["H", "2a", 0.3455, 0.311, 0.394], ["H", "2a", 0.429, 0.7746, 0.2943], ["H", "2a", 0.4328, 0.6164, 0.6223], ["H", "2a", 0.4441, 0.2442, 0.2057], ["O", "2a", 0.1834, 0.4753, 0.5174], ["O", "2a", 0.2264, 0.9886, 0.602], ["O", "2a", 0.4418, 0.3697, -0.0005], ["N", "2a", 0.1199, 0.9104, 0.9408], ["N", "2a", 0.4006, 0.186, 0.3216]], "relaxed_in": "r²SCAN+rVV10", "before_relaxation": {"source": "a measured one from the Crystallography Open Database", "space_group": "P2_1", "cell": {"a": 5.062, "b": 6.7, "c": 8.054, "beta": 91.71}, "sites": [["C", "2a", 0.0645, 0, 0.4803], ["C", "2a", 0.1734, 0.0448, 0.3083], ["C", "2a", 0.2553, 0.8497, 0.2244], ["C", "2a", 0.3218, 0.8823, 0.0438], ["H", "2a", 0.034, 0.1113, 0.237], ["H", "2a", 0.051, 0.4173, 0.022], ["H", "2a", 0.102, 0.7543, 0.231], ["H", "2a", 0.151, 0.9503, 0.829], ["H", "2a", 0.353, 0.2893, 0.391], ["H", "2a", 0.42, 0.7893, 0.283], ["H", "2a", 0.437, 0.6253, 0.62], ["H", "2a", 0.458, 0.2313, 0.212], ["O", "2a", 0.1823, 0.4742, 0.5177], ["O", "2a", 0.224, 0.987, 0.5998], ["O", "2a", 0.4474, 0.3767, 0.0034], ["N", "2a", 0.1172, 0.9184, 0.9399], ["N", "2a", 0.4009, 0.1842, 0.3248]]}}, "values": {"formation_energy_eV_per_atom": -0.569, "energy_above_hull_meV_per_atom": 95, "cohesive_energy_eV_per_atom": 4.55, "band_gap_eV": 4.71, "gap_is_direct": false, "least_direct_gap_eV": 4.87, "density_g_per_cm3": 1.66, "volume_Å3_per_atom": 7.76, "magnetic_order": "none", "covalent_groups_of_non_metals_per_formula_unit": {"C4H8N2O3": 1}, "dimensions_of_bonding": 0, "is_polar": true, "nearest_neighbours_Å": {"H–N": 1.02, "C–H": 1.09, "C–O": 1.25}, "neighbours": {"C1": "2 O at 1.25 and 1.26 Å (127° apart) and 1 C at 1.53 Å", "C2": "1 H at 1.09 Å, 1 N at 1.48 Å and 2 C at 1.53 Å", "C3": "2 H at 1.09 Å (109° apart) and 2 C at 1.51 and 1.53 Å (C–C–C 111°)", "C4": "1 O at 1.25 Å, 1 N at 1.33 Å (O–C–N 122°) and 1 C at 1.51 Å", "H1, H3 and H6": "1 C at 1.09 Å", "H2, H4 and H8": "1 N at 1.02 to 1.03 Å, facing 1 O at 1.81 to 1.91 Å (N–H···O 166 to 175°)", "H5 and H7": "1 N at 1.04 to 1.05 Å, facing 1 O at 1.69 to 1.75 Å (N–H···O 165 to 172°)", "O1, O2 and O3": "1 C at 1.25 to 1.26 Å", "N1": "2 H at 1.02 and 1.03 Å (119° apart) and 1 C at 1.33 Å", "N2": "3 H (1 at 1.03, 1 at 1.04 and 1 at 1.05 Å) and 1 C at 1.48 Å"}, "lowest_mixture_of_other_formulas": [{"formula": "(NH4)2CO3·H2O", "space_group": "Pnma", "share_of_atoms": 0.5, "formation_energy_eV_per_atom": -0.855, "structure_is_from": "OQMD"}, {"formula": "NH4CH2O2N", "space_group": "Ibam", "share_of_atoms": 0.324, "formation_energy_eV_per_atom": -0.731, "structure_is_from": "the Materials Project"}, {"formula": "C", "share_of_atoms": 0.176}], "energy_above_that_mixture_meV_per_atom": 95}, "measured": ["Measured at 90 K: a = 5.062 Å, b = 6.700 Å, c = 8.054 Å and β = 91.71° (Yamada et al., Acta Crystallographica E, 2007; COD 2215317). The relaxed volume is 3.3% smaller. In the measured cell, the relaxed fractional coordinates put every atom but H within 0.05 Å of its measured place, and every H within 0.18 Å. A measured place of H is often rough, above all where it was found with X-rays, which hardly see H and put it too near the atom that it is bonded to.", "The measured enthalpy of formation is −0.481 eV per atom, taken here to be of the form with space group P2_1 (quoted by Weiss et al., BMC Biophysics, 2018).", "A measured enthalpy of formation is usually for about 298 K, and from the elements in their standard states. It includes zero-point motion and the heat that the compound and its elements take up from 0 K, which a calculated formation energy leaves out.", "Measured: formation enthalpy -789 kJ/mol (combustion calorimetry).", "Measured: formation enthalpy -0.481 eV/atom (combustion calorimetry).", "Measured: optical gap 4.95 eV (powder, 300 K, optical absorption onset).", "Measured: volume 8.03 Å³/atom (90 K, diffraction)."], "notes_on_the_results": {"notes": ["DFT reaches this structure both by itself and after a learned potential has taken the relaxation's first steps. No distortion of lower symmetry was looked for, except any that an order of spins or orbitals brings, so the crystal may be unstable against one.", "The strongest bonds, judged by their lengths, form separate C₄H₈O₃N₂ groups, and the shortest contact between those is H–O at 1.69 Å. Between atoms other than H it is O–N at 2.72 Å.", "The relaxed crystal is itself among the listed phases, and the Materials Project or the COD lists a sample in its space group.", "No moments survive from a start with parallel spins.", "The band gap is indirect, from the zone-boundary point k = (0, 0, 0.5) to Γ. The least direct gap lies at the zone-boundary point k = (0, 0, 0.5). Here k is in the reciprocal axes of the conventional cell."]}, "run_times": {"relaxation_and_ground_state": ["The learned potential PET-MAD, first guess at the structure, which DFT may not use (34 atoms): 31 s on 4 vCPUs (AMD EPYC).", "r²SCAN+rVV10 single point, 2 runs (34 atoms, 36 k-points, spin-polarised): 9 to 11 s each on 16 vCPUs (AMD EPYC).", "r²SCAN+rVV10 relaxation, 4 runs (34 atoms): from 12 s (24 k-points, 6 steps) to 20 s (36 k-points, 12 steps) on 16 vCPUs (AMD EPYC), summing to 65 s.", "r²SCAN+rVV10 single point with band energies, 2 runs (34 atoms, 40 k-points): 9 s (bands at 10 k-points) and 17 s (bands at 97 k-points) on 16 vCPUs (AMD EPYC).", "Together these used 32 vCPU-minutes."]}}